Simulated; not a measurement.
{"formula": "Ba8RhAu2Sb", "space_group": "P2/m", "property": "Bader charges", "method": {"name": "r²SCAN, with Bader's analysis of the density", "program": "our DFT code", "known_error": "In our tests on over 100 crystals, our DFT code's and VASP's mean charges of an element differed by 0.01 e in the median, and by about 0.3 e at most, in perchlorates, where our DFT code's match a calculation with all the electrons."}, "notes": ["Sites are numbered by element in the order of the structure's list, and are given only where an element's atoms differ by 0.05 e or more.", "A Bader charge is not an oxidation state: in a salt it's usually smaller, and in an alloy it also counts how the atoms share the space.", "Our own script averages the atoms' charges, and gives any maximum of the density on a bond between two like atoms of a non-metal or metalloid to those atoms.", "Electrons between the atoms, as in an electride, count as an atom's unless the density has a maximum there.", "The values leave out spin–orbit coupling."], "structure": {"cell": {"a": 7.698, "b": 9.747, "c": 7.843, "beta": 90.17}, "sites": [["Ba", "2m", 0.2669, 0, 0.693], ["Ba", "2n", 0.2753, 0.5, 0.6649], ["Ba", "4o", 0.2124, 0.2238, 0.176], ["Rh", "1a", 0, 0, 0], ["Au", "2l", 0.5, 0.2453, 0.5], ["Sb", "1b", 0, 0.5, 0]], "relaxed_in": "r²SCAN", "starting_structure": "a calculated one from the Alexandria database"}, "values": {"mean_charges_e": {"Ba": 0.94, "Rh": -2.01, "Au": -1.78, "Sb": -1.96}, "charges_of_unlike_sites_e": {"Ba1": 0.78, "Ba2": 1.07, "Ba3": 0.96}, "mean_basin_volumes_Å3": {"Ba": 44.5, "Rh": 47.8, "Au": 59.0, "Sb": 66.4}}, "ground_state": {"method": "r²SCAN", "program": "our DFT code", "energy_above_hull_meV_per_atom": 70, "magnetic_order": "none"}, "run_times": {"this_property": ["Our DFT code, r²SCAN single point with Bader charges (12 atoms, 150 k-points): 27 s on 16 vCPUs (AMD EPYC)."]}}